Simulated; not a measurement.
{"formula": "WB", "space_group": "I4_1/amd", "property": "relaxed structure and ground state", "method": {"name": "r²SCAN+D4", "program": "dft", "in_general": "The crystal is relaxed with density functional theory in a plane-wave PAW code, using r²SCAN+D4, with spin. That is r²SCAN, a meta-GGA functional, with the D4 correction for dispersion forces. DFT starts from a learned potential's guess (PET-MAD or PET-OMat) where that lies near the starting structure, and from the starting structure too where the guess goes far. A few collinear magnetic orders are tried wherever a moment survives, and the relaxation keeps the starting symmetry unless such an order lowers it. All this is at 0 K, for perfectly ordered crystals, without zero-point energy, spin–orbit coupling or a Hubbard U. D4 adds an attraction between pairs of atoms, whose strength goes by their elements, their numbers of neighbours and their estimated charges, and a term for triples. For many elements the pairs' strength can change abruptly with the number of neighbours, which put steps of up to 40 meV per atom in the energies of their measured crystals as we scaled the cells. Such steps turned up with Be, Na, Mg, K, Ca, Cr, Mn, Fe, Co, Ni, Rb, Sr, Tc, Ru, Pd, In, Sn, Cs, Ba, Eu, Re, Os, Tl and Pb, though seldom with some of them. Smaller ones, of up to about 7 meV per atom, also turned up with some of the other elements, most often Mo and W."}, "values": {"volume_Å3_per_atom": 10.27, "density_g_per_cm3": 15.74, "formation_energy_eV_per_atom": -0.407, "band_gap_eV": 0.0, "magnetic_order": "none"}, "structure": {"origin_choice": 2, "cell": {"a": 3.122, "c": 16.848}, "sites": [["W", "8e", 0, 0.25, 0.0719], ["B", "8e", 0, 0.25, 0.2187]], "relaxed_in": "r²SCAN+D4", "starting_structure": "a measured one from the Crystallography Open Database", "before_relaxation": {"space_group": "I4_1/amd", "origin_choice": 2, "cell": {"a": 3.115, "c": 16.93}, "sites": [["W", "8e", 0, 0.25, 0.072], ["B", "8e", 0, 0.25, 0.227]]}}, "measured": ["Measured at an unlisted temperature: a = 3.115 Å and c = 16.930 Å (Wyckoff, Crystal Structures, volume 1, 1963; COD 9008954). The relaxed volume is the same. In the measured cell, the relaxed fractional coordinates put every atom within 0.15 Å of its measured place. One B atom's 2 nearest B in the measured crystal lie at a mean of 1.74 Å, and in the relaxed one the same atoms lie at a mean of 1.88 Å. Either the calculation or the measurement may be at fault, since published coordinates are often much less sure than the cell."], "notes_on_the_results": {"notes": ["Relaxed WB: space group I4_1/amd, 8 atoms in the primitive cell, 10.27 Å³ per atom, 15.74 g/cm³", "Neighbours: W has 7 B (4 at 2.31, 2 at 2.34 and 1 at 2.47 Å) and 10 W (4 at 2.84, 2 at 2.88 and 4 at 3.12 Å). B has 2 B at 1.88 Å (112° apart) and 7 W (4 at 2.31, 2 at 2.34 and 1 at 2.47 Å).", "Formation energy: −0.407 eV per atom, from bcc W (space group Im-3m) and α-rhombohedral B (space group R-3m).", "Magnetism: no moments. No lower state came from starting with parallel spins.", "Band gap (r²SCAN+D4): none, so it is a metal. The density of states at the Fermi level, averaged over about 0.1 eV, is 0.28 per eV per atom."]}, "run_times": {"this_calculation": ["r²SCAN+D4 single point, 5 runs (8 atoms): from 7 s (512 k-points, light settings) to 11 s (1,024 k-points) on 4 vCPUs (Intel Xeon), summing to 47 s.", "r²SCAN+D4 relaxation (8 atoms, 576 k-points, 6 steps): 17 s on 4 vCPUs (Intel Xeon).", "r²SCAN+D4 single point with band energies (8 atoms, 675 k-points, bands at 255 k-points): 20 s on 4 vCPUs (Intel Xeon).", "Together these used 5.6 vCPU-minutes."]}}